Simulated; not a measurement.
{"material": "amorphous SiO₂/largely crystalline HfO₂ with an oxide layer of 75% Ca and 25% Nb", "family": "dipole layers between amorphous silica and largely crystalline hafnia", "design": {"dopant": "Nb", "codopant": "Ca", "share": 75}, "added_cations_1e14_per_cm2": {"Ca": 5.44, "Nb": 1.81}, "method": "Learned potentials made this structure. NEP89 quenched the two films, and PET-MAD relaxed them, and then, with every mass set to 25 u, melted the middle of the stack at 5000 K, held it at 3200 K for 4.5 ps, cooled it to 1400 K in 9 ps and then to 100 K, and relaxed it. r²SCAN at 500 eV (PAW, Γ point, dipole correction) then relaxed it for up to 12 steps, towards 0.12 eV/Å. Atoms tagged 0 stayed where the potentials put them, and those tagged 2 moved as one body. The undoped stacks' and crystalline oxides' values were calculated beforehand in the DFT code, with the same PAW files. A threshold shift is the vacuum step of a blank, which is the same stack with a layer of HfO₂, less this stack's.", "check_against_measurements": "This method missed its check: for six elements, differences between mean shifts were 0.32 V off, where 0.25 was allowed and predicting no change gives 0.44. That supports a large change's direction, and not its size. The other quantities are unchecked. No measured shift was compared for Ca. No measured shift was compared for Nb.", "limits": "There is no silicon channel, gate metal or fixed charge, and the layer was put at the interface by hand. The potentials have no explicit long-range electrostatics. PET-MAD's energies favour large dipoles more than r²SCAN's do, so it probably exaggerates differences between layers. The slab's free faces can set its gap. The melt's height is fixed by an assumed volume for each oxide, which the added thickness mostly repeats.", "note": "This is one small glass. Its step scatters from glass to glass by 0.6 to 1.2 V, depending on the layer, so only the mean of many is a prediction. A state's shares are as the DFT code divides it among the atoms, and another division would give other shares.", "zero_of_the_shifts": "The blank only adds HfO₂ to HfO₂, which should shift nothing, yet its vacuum step lies 0.26 ± 0.05 V from that of the stack with no layer, for an unknown cause. So the zero of these shifts is unsure by about that much, and those from the blank were mostly more negative than the measured ones.", "threshold_shift_of_all_cells_V": {"mean": -0.777, "standard_error": 0.077, "cells": 128, "mean_from_the_stack_with_no_layer": -0.513}, "r2SCAN": {"vacuum_step_hafnia_less_silica_eV": -1.044, "slab_gap_eV": 3.447, "highest_filled_state_shares": {"Si": 0.02, "O": 0.95, "Hf": 0.02, "Ca": 0.01, "Nb": 0.0}, "lowest_empty_state_shares": {"Si": 0.0, "O": 0.33, "Hf": 0.06, "Ca": 0.0, "Nb": 0.61}, "threshold_shift_V": -0.557, "largest_force_left_eV_per_angstrom": 0.132, "dopants": {"Ca": {"effective_coordination_number": 5.02, "oxygen_bond_angstrom": 2.376, "share_of_its_oxygens_on_Si": 0.6, "share_of_its_oxygens_on_Hf": 0.48}, "Nb": {"effective_coordination_number": 4.47, "oxygen_bond_angstrom": 1.904, "share_of_its_oxygens_on_Si": 0.1, "share_of_its_oxygens_on_Hf": 0.8}}, "Si_O_Si_bridges": 43, "oxygens_on_one_Si": 11, "O_O_bonds": 0}, "structure_from_the_learned_potentials": {"cell_angstrom": [10.5, 10.5, 29.0], "elements": "Si Si Si Si O Si O O O O O O O O Si O Si O O O O Si Si O Si O Si Si O Si O Si O O Si O O Si Si O Si O O O Si O Si O O O O O O O O Si O O O Si O O O O O O Si O O O Si O O O O Hf Hf Hf O O Hf O Hf O Hf O O Hf O O Hf Hf O O Hf Hf O O Hf Hf O O O O Hf O O Hf O Hf O O Hf O O O O O O O Hf O O O O Hf Hf O O O O O Hf Hf O O O O O O O O Hf Hf Ca O O O Ca Nb O O O Ca O Ca O Ca O O Ca O Nb", "tags": "1011010101001010100110011001000000101001000111001101111100101101010111101222222221111221111221211111112211122121212122121112112122111222121222221111111111111111111", "positions_angstrom": [[7.823, 8.398, 13.098], [0.029, 0.477, 6.407], [7.229, 10.427, 10.852], [1.286, 1.015, 10.031], [0.359, 4.674, 5.768], [0.344, 4.675, 11.882], [9.82, 3.483, 7.79], [9.75, 3.468, 12.186], [0.684, 6.24, 7.977], [7.873, 1.35, 11.407], [0.181, 1.954, 5.755], [3.672, 9.9, 8.059], [0.466, 4.912, 10.277], [10.15, 7.222, 5.779], [4.707, 3.863, 9.712], [7.643, 7.976, 5.857], [10.322, 6.074, 9.316], [6.54, 6.491, 7.655], [8.519, 3.264, 5.487], [5.78, 10.404, 10.016], [3.527, 9.167, 10.766], [5.299, 6.483, 8.667], [2.772, 0.63, 7.458], [4.472, 4.551, 12.8], [9.087, 2.387, 11.073], [7.267, 3.893, 7.709], [9.726, 9.904, 8.928], [3.26, 5.078, 11.909], [4.418, 3.445, 8.158], [9.18, 8.419, 6.283], [9.658, 9.838, 5.608], [4.358, 3.107, 6.588], [4.987, 6.878, 5.576], [2.139, 1.494, 8.686], [3.507, 1.157, 15.423], [1.559, 10.446, 6.615], [7.223, 6.946, 12.902], [0.732, 6.16, 6.347], [6.57, 6.749, 6.066], [5.22, 7.984, 9.25], [3.713, 6.039, 6.239], [9.44, 8.628, 7.902], [3.912, 6.239, 7.843], [5.427, 2.842, 10.672], [4.528, 9.421, 9.492], [3.266, 8.846, 13.492], [8.556, 4.02, 8.664], [9.779, 0.637, 7.852], [7.023, 9.511, 12.173], [9.696, 7.264, 18.538], [2.232, 6.563, 5.846], [10.366, 1.812, 10.299], [5.552, 5.32, 9.764], [10.215, 7.409, 10.227], [8.275, 3.382, 10.088], [10.423, 7.57, 11.823], [7.074, 5.351, 5.416], [8.817, 5.601, 8.987], [10.315, 6.091, 12.501], [9.993, 3.36, 6.178], [1.825, 4.448, 12.501], [2.091, 1.098, 11.41], [3.708, 4.437, 5.891], [0.647, 10.005, 9.718], [3.584, 1.677, 6.499], [5.873, 2.079, 17.768], [7.146, 3.866, 6.085], [3.296, 4.309, 10.447], [3.244, 6.691, 11.733], [8.419, 9.912, 9.872], [2.973, 8.273, 12.043], [5.812, 2.971, 5.854], [0.66, 4.79, 19.918], [0.647, 6.666, 23.531], [7.651, 6.665, 23.524], [4.15, 0.047, 22.053], [5.9, 2.711, 23.154], [7.65, 0.049, 22.055], [5.9, 4.182, 21.761], [9.402, 6.71, 21.568], [9.399, 2.711, 23.16], [9.467, 1.057, 13.522], [4.267, 0.82, 18.151], [2.473, 4.993, 17.906], [0.884, 1.192, 16.931], [5.901, 6.709, 21.568], [9.4, 4.182, 21.77], [4.223, 6.272, 18.113], [3.993, 7.27, 16.468], [7.633, 3.528, 14.195], [7.619, 0.911, 18.054], [7.65, 5.296, 22.051], [7.646, 3.859, 23.581], [9.61, 1.439, 18.116], [0.65, 5.298, 22.056], [7.816, 6.282, 18.408], [4.217, 4.974, 19.934], [7.676, 10.327, 19.957], [0.62, 5.979, 17.812], [2.479, 3.762, 19.54], [4.318, 10.402, 16.104], [3.001, 1.926, 16.835], [2.396, 1.462, 21.571], [2.399, 9.435, 21.77], [9.691, 3.21, 19.282], [1.808, 7.525, 18.563], [0.427, 7.026, 16.13], [0.648, 0.049, 22.057], [5.902, 1.459, 21.571], [5.891, 8.739, 19.659], [2.396, 6.713, 21.573], [7.752, 1.43, 16.028], [4.15, 5.297, 22.052], [5.918, 10.005, 18.076], [4.152, 6.664, 23.527], [4.131, 10.22, 19.952], [9.399, 9.433, 21.765], [4.151, 3.856, 23.579], [1.128, 2.487, 18.766], [5.901, 9.431, 21.764], [5.9, 3.578, 19.374], [7.735, 2.541, 19.36], [7.432, 4.981, 19.917], [0.649, 1.416, 23.532], [6.029, 7.304, 18.203], [9.224, 8.973, 19.569], [2.4, 2.711, 23.157], [7.951, 6.91, 16.508], [7.648, 9.107, 23.581], [0.647, 9.109, 23.582], [0.253, 9.886, 16.236], [7.674, 7.772, 19.921], [9.327, 8.35, 16.178], [2.398, 7.961, 23.158], [4.15, 9.106, 23.581], [0.65, 3.859, 23.584], [9.439, 4.677, 17.94], [7.65, 1.416, 23.53], [4.055, 7.795, 19.584], [4.149, 1.414, 23.526], [2.4, 4.183, 21.768], [9.399, 1.462, 21.574], [5.9, 7.959, 23.154], [9.399, 7.96, 23.154], [3.98, 2.225, 12.24], [2.416, 10.166, 18.057], [1.308, 8.378, 12.027], [8.552, 9.484, 17.706], [0.915, 0.002, 13.099], [2.416, 8.979, 19.513], [2.053, 0.675, 14.907], [0.64, 9.648, 20.002], [10.476, 2.546, 15.76], [6.678, 4.889, 12.335], [7.991, 8.866, 14.676], [5.933, 3.27, 15.758], [5.734, 4.775, 17.745], [5.935, 8.467, 16.127], [9.404, 8.559, 12.566], [4.055, 2.465, 19.422], [2.444, 8.705, 15.706], [4.425, 2.074, 14.498], [8.888, 2.229, 14.755]]}, "structure_after_r2SCAN": {"cell_angstrom": [10.5, 10.5, 29.0], "elements": "Si Si Si Si O Si O O O O O O O O Si O Si O O O O Si Si O Si O Si Si O Si O Si O O Si O O Si Si O Si O O O Si O Si O O O O O O O O Si O O O Si O O O O O O Si O O O Si O O O O Hf Hf Hf O O Hf O Hf O Hf O O Hf O O Hf Hf O O Hf Hf O O Hf Hf O O O O Hf O O Hf O Hf O O Hf O O O O O O O Hf O O O O Hf Hf O O O O O Hf Hf O O O O O O O O Hf Hf Ca O O O Ca Nb O O O Ca O Ca O Ca O O Ca O Nb", "tags": "1011010101001010100110011001000000101001000111001101111100101101010111101222222221111221111221211111112211122121212122121112112122111222121222221111111111111111111", "positions_angstrom": [[7.722, 8.312, 12.677], [0.029, 0.477, 6.407], [7.107, 10.444, 10.615], [1.237, 1.045, 9.987], [0.359, 4.674, 5.768], [0.325, 4.679, 11.894], [9.82, 3.483, 7.79], [9.671, 3.584, 12.21], [0.684, 6.24, 7.977], [7.595, 1.408, 11.005], [0.181, 1.954, 5.755], [3.672, 9.9, 8.059], [0.485, 4.902, 10.286], [10.15, 7.222, 5.779], [4.713, 3.873, 9.682], [7.643, 7.976, 5.857], [10.338, 6.052, 9.324], [6.54, 6.491, 7.655], [8.519, 3.264, 5.487], [5.625, 10.455, 9.87], [3.454, 9.061, 10.699], [5.299, 6.483, 8.667], [2.772, 0.63, 7.458], [4.485, 4.514, 12.842], [9.01, 2.293, 11.208], [7.267, 3.893, 7.709], [9.726, 9.904, 8.928], [3.238, 4.947, 11.936], [4.418, 3.445, 8.158], [9.18, 8.419, 6.283], [9.658, 9.838, 5.608], [4.358, 3.107, 6.588], [4.987, 6.878, 5.576], [2.139, 1.494, 8.686], [3.061, 0.962, 14.895], [1.559, 10.446, 6.615], [7.317, 6.856, 12.256], [0.732, 6.16, 6.347], [6.57, 6.749, 6.066], [5.236, 7.981, 9.239], [3.713, 6.039, 6.239], [9.44, 8.628, 7.902], [3.912, 6.239, 7.843], [5.558, 2.926, 10.596], [4.458, 9.371, 9.445], [3.719, 8.47, 13.372], [8.556, 4.02, 8.664], [9.779, 0.637, 7.852], [6.904, 9.483, 11.892], [9.214, 7.067, 17.852], [2.232, 6.563, 5.846], [10.323, 1.778, 10.366], [5.499, 5.342, 9.776], [10.364, 7.41, 10.22], [8.378, 3.434, 10.134], [10.494, 7.561, 11.821], [7.074, 5.351, 5.416], [8.817, 5.601, 8.987], [10.376, 6.119, 12.52], [9.993, 3.36, 6.178], [1.797, 4.38, 12.516], [2.091, 1.038, 11.321], [3.708, 4.437, 5.891], [0.62, 10.002, 9.752], [3.584, 1.677, 6.499], [5.446, 1.944, 17.081], [7.146, 3.866, 6.085], [3.305, 4.127, 10.491], [3.143, 6.533, 11.568], [8.37, 9.866, 9.779], [3.061, 8.108, 11.988], [5.812, 2.971, 5.854], [0.208, 4.601, 19.292], [0.192, 6.458, 22.892], [7.195, 6.457, 22.884], [3.694, -0.161, 21.414], [5.444, 2.503, 22.514], [7.194, -0.159, 21.416], [5.444, 3.974, 21.122], [8.946, 6.502, 20.929], [8.943, 2.503, 22.521], [9.153, 1.333, 12.734], [3.854, 0.658, 17.548], [2.023, 4.785, 17.296], [0.445, 0.947, 16.446], [5.445, 6.501, 20.929], [8.945, 3.974, 21.13], [3.748, 6.121, 17.538], [3.414, 7.049, 15.894], [7.315, 3.572, 13.891], [7.173, 0.72, 17.421], [7.195, 5.088, 21.411], [7.19, 3.651, 22.942], [9.168, 1.242, 17.543], [0.194, 5.09, 21.417], [7.276, 6.068, 17.73], [3.766, 4.79, 19.304], [7.224, 10.107, 19.338], [0.167, 5.744, 17.213], [2.034, 3.565, 18.924], [3.886, 10.238, 15.58], [2.525, 1.751, 16.271], [1.941, 1.254, 20.932], [1.943, 9.227, 21.13], [9.227, 3.01, 18.698], [1.334, 7.308, 18.021], [0.046, 6.821, 15.561], [0.192, -0.159, 21.417], [5.446, 1.251, 20.931], [5.461, 8.57, 18.996], [1.94, 6.505, 20.933], [7.479, 1.203, 15.373], [3.694, 5.089, 21.413], [5.496, 9.876, 17.465], [3.696, 6.456, 22.887], [3.673, 10.038, 19.316], [8.943, 9.225, 21.125], [3.695, 3.648, 22.94], [0.684, 2.254, 18.238], [5.445, 9.223, 21.125], [5.47, 3.388, 18.727], [7.274, 2.322, 18.747], [7.009, 4.761, 19.283], [0.193, 1.208, 22.892], [5.541, 7.173, 17.511], [8.76, 8.728, 18.975], [1.944, 2.503, 22.517], [7.537, 6.597, 15.848], [7.192, 8.899, 22.942], [0.191, 8.901, 22.942], [-0.204, 9.682, 15.691], [7.192, 7.536, 19.263], [8.902, 8.091, 15.705], [1.943, 7.753, 22.518], [3.695, 8.898, 22.941], [0.194, 3.651, 22.944], [9.008, 4.427, 17.311], [7.194, 1.208, 22.891], [3.608, 7.63, 18.986], [3.693, 1.206, 22.886], [1.944, 3.975, 21.128], [8.943, 1.254, 20.935], [5.444, 7.751, 22.514], [8.943, 7.752, 22.515], [4.028, 1.969, 11.849], [1.961, 9.969, 17.437], [1.389, 8.336, 12.24], [8.11, 9.294, 17.144], [0.47, 0.026, 12.611], [1.96, 8.792, 18.906], [1.654, 0.382, 14.373], [0.177, 9.473, 19.36], [10.114, 2.39, 15.263], [6.717, 4.782, 11.91], [7.598, 8.699, 14.252], [5.292, 3.45, 15.05], [5.329, 4.657, 17.134], [5.243, 8.314, 15.212], [9.389, 8.592, 12.405], [3.637, 2.296, 18.806], [1.902, 8.481, 15.141], [4.012, 1.888, 14.023], [8.53, 2.238, 14.289]]}, "run_times": ["melt and quench of 2 cells with the learned potential PET-MAD, 64 runs (163 atoms): 3,437 to 7,328 s each on 4 vCPUs (AMD EPYC).", "r²SCAN relaxation, 128 runs (163 atoms): 124 to 927 s each on 16 vCPUs (AMD EPYC, Intel Xeon).", "HSE06 single point, 4 runs (163 atoms): 582 to 1,084 s each on 16 vCPUs (AMD EPYC, Intel Xeon)."]}